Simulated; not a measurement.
{"series": "Capture at the levels of Al_Si in zircon, ZrSiO₄", "what_changes": "the charge", "about": "These values are gathered from the members' own records, and the series may have further members that aren't given here. A pair of members is compared in the methods that have both. The methods disagree on it if two put it in opposite orders, each by more than any stated margin, and it's otherwise too close to tell if one is within that margin. Signs are counted likewise. A percentage is null where the mean size is within the margin. Agreement between methods doesn't show that they're right.", "quantities": [{"quantity": "the level above the valence band, in eV", "methods_and_checks": ["DFT, in supercells of 120 to 224 sites, with the screened hybrid HSE06, r²SCAN with 1/ε∞ of exact exchange (DD-r²SCAN), the middle-range hybrid HISS and plain r²SCAN. Each has its own band edges and its own curves, along the line between the two charges' minima. A small v is a vacancy. HSE06's levels passed their lab check, missing 55 measured ones, mostly in Si, Ge and GaN, by 0.13 eV on average (10% of the gap), while HISS's and r²SCAN's failed it. HSE06's differences within a host missed by 0.14 eV, nearly their own mean size, its only three in oxides were about 0.4 eV too shallow, and no gate oxide or silicon nitride was checked."], "members": [{"member": "(+1/0)", "note": "Its own record has further notes. The search for starts, in HSE06 or r²SCAN, met a state well under its own lowest Al_Si(+1), at this charge or another, in which the host had rearranged further or another defect had formed. That state wasn't taken as a start. The search for starts, in HSE06 or r²SCAN, met a state well under its own lowest Al_Si(0), at this charge or another, in which the host had rearranged further or another defect had formed. That state wasn't taken as a start.", "HSE06": 0.21, "DD-r²SCAN": 0.92, "HISS": 0.78}, {"member": "(0/-1)", "note": "Its own record has further notes. The search for starts, in HSE06 or r²SCAN, met a state well under its own lowest Al_Si(0), at this charge or another, in which the host had rearranged further or another defect had formed. That state wasn't taken as a start.", "HSE06": 0.62, "DD-r²SCAN": 1.34, "HISS": 1.22, "r²SCAN": 0.11}], "agreement": {"margin": 0.03, "all methods": {"on_each_member's_sign": {"agree": 2, "disagree": 0}, "on_each_pair's_order": {"disagree": 0}}, "DD-r²SCAN against HSE06": {"on_each_member's_sign": {"agree": 2, "disagree": 0}, "on_each_pair's_order": {"disagree": 0}, "mean_difference": 0.715, "mean_absolute_difference_as_percent_of_the_mean_size": 172.3, "mean_absolute_difference_in_changes_between_members_as_percent_of_their_mean_size": 2.4}, "HISS against HSE06": {"on_each_member's_sign": {"agree": 2, "disagree": 0}, "on_each_pair's_order": {"disagree": 0}, "mean_difference": 0.585, "mean_absolute_difference_as_percent_of_the_mean_size": 141.0, "mean_absolute_difference_in_changes_between_members_as_percent_of_their_mean_size": 7.3}}}, {"quantity": "the mean of the two charges' relaxation energies, in eV", "methods_and_checks": ["DFT, in supercells of 120 to 224 sites, with the screened hybrid HSE06, r²SCAN with 1/ε∞ of exact exchange (DD-r²SCAN), the middle-range hybrid HISS and plain r²SCAN. Each has its own band edges and its own curves, along the line between the two charges' minima. A small v is a vacancy. These missed their lab check: 20 in HSE06, mostly in GaN, were too large by 0.17 eV on average (53% of their mean), as an offset and not a factor, though changes within a host were good to 28%."], "members": [{"member": "(+1/0)", "note": "Its own record has further notes. HSE06's, DD-r²SCAN's and HISS's rest on an extended curve.", "HSE06": 0.98, "DD-r²SCAN": 1.26, "HISS": 1.41}, {"member": "(0/-1)", "note": "Its own record has further notes. HSE06's, HISS's and r²SCAN's rest on an extended curve.", "HSE06": 1.21, "DD-r²SCAN": 1.31, "HISS": 1.5, "r²SCAN": 0.38}], "agreement": {"margin": 0.03, "all methods": {"on_each_member's_sign": {"agree": 2, "disagree": 0}, "on_each_pair's_order": {"disagree": 0}}, "DD-r²SCAN against HSE06": {"on_each_member's_sign": {"agree": 2, "disagree": 0}, "on_each_pair's_order": {"disagree": 0}, "mean_difference": 0.19, "mean_absolute_difference_as_percent_of_the_mean_size": 17.4, "mean_absolute_difference_in_changes_between_members_as_percent_of_their_mean_size": 78.3}, "HISS against HSE06": {"on_each_member's_sign": {"agree": 2, "disagree": 0}, "on_each_pair's_order": {"disagree": 0}, "mean_difference": 0.36, "mean_absolute_difference_as_percent_of_the_mean_size": 32.9, "mean_absolute_difference_in_changes_between_members_as_percent_of_their_mean_size": 60.9}}}, {"quantity": "the classical barrier to capturing a hole, in eV, where the level is in the gap and the curves give one under 2.5", "methods_and_checks": ["DFT, in supercells of 120 to 224 sites, with the screened hybrid HSE06, r²SCAN with 1/ε∞ of exact exchange (DD-r²SCAN), the middle-range hybrid HISS and plain r²SCAN. Each has its own band edges and its own curves, along the line between the two charges' minima. A small v is a vacancy. These missed their lab check: half of 16 in HSE06 were 0.12 to 2.3 eV where the measured activation energy is under 0.09, so a high one doesn't show that the real capture is slow."], "members": [{"member": "(+1/0)", "note": "Its own record has further notes. HSE06's, DD-r²SCAN's and HISS's rest on an extended curve.", "DD-r²SCAN": 0.02, "HISS": 0.07}, {"member": "(0/-1)", "note": "Its own record has further notes. HSE06's, DD-r²SCAN's, HISS's and r²SCAN's rest on an extended curve.", "HSE06": 0.05, "DD-r²SCAN": 0.0, "HISS": 0.01, "r²SCAN": 0.04}]}]}